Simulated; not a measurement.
{"formula": "MgMnCr4Se8", "space_group": "F-43m", "property": "band gap and magnetic moments under pressure", "method": {"name": "r²SCAN, from cells of slightly less and more volume with the shape and atoms relaxed, at 0 K", "program": "dft", "known_error": "In our tests of r²SCAN on nine mostly stiff crystals without moments, the gap's dE/d ln V was on average 1.0 eV from the measured one and its dE/dP 7 meV per GPa, though a soft crystal's error per GPa can be many times that, and those tests say nothing of a magnet's slopes."}, "notes": ["The remaining notes are on the crystal's structure and ground state.", "r²SCAN can choose the wrong magnetic order, or give one to a crystal that really has none."], "caution": "The crystal's structure or ground state is in some doubt; see the notes after the results.", "structure": {"cell": {"a": 10.688}, "sites": [["Mg", "4a", 0, 0, 0], ["Mn", "4c", 0.25, 0.25, 0.25], ["Cr", "16e", 0.6253, 0.6253, 0.6253], ["Se", "16e", 0.3859, 0.3859, 0.3859], ["Se", "16e", 0.8628, 0.8628, 0.8628]], "relaxed_in": "r²SCAN", "starting_structure": "a guess, made by putting other elements into another crystal's structure, and relaxing or resizing it with learned potentials"}, "values": {"gap_slope_with_pressure_meV_per_GPa": 14.1, "gap_slope_with_log_volume_eV": -1.03, "least_direct_gap_slope_with_log_volume_eV": -1.32, "log_moment_slope_with_log_volume": 0.35, "hydrostatic_bulk_modulus_GPa": 73.2}, "ground_state": {"method": "r²SCAN", "program": "dft", "energy_above_hull_meV_per_atom": 0, "band_gap_eV": 0.85, "magnetic_order": "ferromagnetic"}, "notes_on_the_results": {"notes": ["With 2% less and more volume (steps of 0.02 in ln V), and the shape and atoms relaxed, in the same magnetic order, the pressure changes by +1.53 and −1.40 GPa, which is a bulk modulus of 73.2 GPa.", "The r²SCAN gap changes by +20 meV when squeezed and by −21 meV when stretched, so dE/d ln V is −1.03 eV and dE/dP is 14.1 meV per GPa.", "The least direct gap changes by +25 meV when squeezed and by −28 meV when stretched, so its dE/d ln V is −1.32 eV and its dE/dP is 18.0 meV per GPa.", "The integral of the spin density's size, which is 1.37 μB per atom, changes by −0.70% when squeezed and by +0.72% when stretched, so d ln m/d ln V is 0.35. The net moment doesn't change.", "The remaining notes are on the crystal's structure and ground state.", "The gap depends on the magnetic order: on the k-points of the final runs in r²SCAN, an order with opposed spins at +14.4 meV per Mn or Cr atom has a gap about 0.4 eV wider than the given order's.", "Without a U, the gap in r²SCAN of a compound with moments on an open d shell can be several times too narrow."]}, "run_times": {"this_property": ["r²SCAN relaxation in a fixed cell, 3 runs (14 atoms, 5×5×5 k-mesh, spin-polarised): from 25 s to 37 s (both of those: 3 steps) on 16 vCPUs (AMD EPYC), summing to 97 s.", "r²SCAN single point with band energies, 3 runs (14 atoms, 5×5×5 k-mesh, bands at 10 k-points, spin-polarised): 39 to 50 s each on 4 vCPUs (AMD EPYC), summing to 2.3 min.", "Together these used 35 vCPU-minutes."]}}